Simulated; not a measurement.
{"formula": "C12H14Cl2N4Pd2", "space_group": "P2_1/c", "property": "Bader charges", "method": {"name": "r²SCAN+rVV10, with Bader's analysis of the density", "program": "our DFT code", "known_error": "In our tests on over 100 crystals, our DFT code's and VASP's mean charges of an element differed by 0.01 e in the median, and by about 0.3 e at most, in perchlorates, where our DFT code's match a calculation with all the electrons."}, "notes": ["Sites are numbered by element in the order of the structure's list, and are given only where an element's atoms differ by 0.05 e or more.", "A Bader charge is not an oxidation state: in a salt it's usually smaller, and in an alloy it also counts how the atoms share the space.", "Our own script averages the atoms' charges, and gives any maximum of the density on a bond between two like atoms of a non-metal or metalloid to those atoms."], "caution": "The crystal's structure or ground state is in some doubt; see the notes after the results.", "structure": {"cell": {"a": 4.361, "b": 17.087, "c": 9.237, "beta": 94.76}, "sites": [["Pd", "4e", 0.1647, 0.1294, 0.4313], ["C", "4e", 0.2826, 0.0118, 0.6439], ["C", "4e", 0.2672, 0.5849, 0.6758], ["C", "4e", 0.3642, 0.0897, 0.6135], ["C", "4e", 0.3413, 0.5073, 0.651], ["C", "4e", 0.4106, 0.6255, 0.7942], ["C", "4e", 0.4334, 0.5298, 0.2592], ["N", "4e", 0.0511, 0.5224, 0.0536], ["N", "4e", 0.4113, 0.2321, 0.4521], ["H", "4e", 0.0936, 0.6144, 0.6043], ["H", "4e", 0.2236, 0.0251, 0.0623], ["H", "4e", 0.3546, 0.2368, 0.0407], ["H", "4e", 0.3606, 0.2348, 0.8616], ["H", "4e", 0.3352, 0.6849, 0.8122], ["H", "4e", 0.3689, 0.5896, 0.2794], ["H", "4e", 0.3573, 0.7224, 0.0387], ["Cl", "4e", 0.015, 0.688, 0.3046]], "relaxed_in": "r²SCAN+rVV10", "starting_structure": "a measured one from the Crystallography Open Database"}, "values": {"mean_charges_e": {"Pd": 0.63, "C": 0.02, "N": -0.85, "H": 0.23, "Cl": -0.68}, "charges_of_unlike_sites_e": {"C1": 0.39, "C2": -0.05, "C3": -0.09, "C4": -0.01, "C5": -0.06, "C6": -0.04, "N1": -0.62, "N2": -1.09, "H1": 0.06, "H2": 0.06, "H3": 0.45, "H4": 0.43, "H5": 0.07, "H6": 0.13, "H7": 0.42}, "mean_basin_volumes_Å3": {"Pd": 18.9, "C": 10.3, "N": 12.0, "H": 5.0, "Cl": 31.4}}, "ground_state": {"method": "r²SCAN+rVV10", "program": "our DFT code", "energy_above_hull_meV_per_atom": 231, "magnetic_order": "none"}, "notes_on_the_results": {"notes": ["The remaining notes are on the crystal's structure and ground state.", "Its volume ends 5% smaller than in the measured structure from which it began. The calculation leaves out thermal and zero-point expansion.", "In our tests on crystals of molecules, so narrow a gap in r²SCAN+rVV10 was typically 25 to 40% narrower than HSE06's."]}, "run_times": {"this_property": ["Our DFT code, r²SCAN+rVV10 single point with Bader charges (68 atoms, 64 k-points): 61 s on 16 vCPUs (Intel Xeon)."]}}